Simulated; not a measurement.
{"formula": "CoSe2", "space_group": "Pa-3", "property": "sound speeds, the Debye temperature, and rough estimates of the thermal conductivity", "method": {"name": "Christoffel's equation for sound, starting from the crystal as relaxed in LDA", "program": "dft", "run_in": "LDA", "by_quantity": ["Debye temperature, longitudinal speed of sound, transverse speed of sound: LDA, from the elastic constants"], "in_general": "The elastic constants, from strained cells in the ground state's own method, give the speeds and the Debye temperature. Cahill's model gives the conductivity of a glass, and Slack's formula a rough one for the crystal, with no scattering calculated and the anharmonicity guessed from Poisson's ratio. In our test on 51 measured crystals, with r²SCAN's elastic constants, Slack's was typically off by a factor of 2.6, either way. The ground state's own program gives the stresses. Our own scripts fit the elastic constants to them, and apply the published formulas."}, "values": {"longitudinal_sound_speed_of_a_polycrystal_in_km/s": 5.7, "shear_sound_speed_of_a_polycrystal_in_km/s": 3.31, "Debye_mean_of_the_sound_speeds_in_km/s": 3.66, "highest_sound_speed_in_any_direction_in_km/s": 6.07, "lowest_sound_speed_in_any_direction_in_km/s": 3.03, "acoustic_impedance_of_a_polycrystal_in_MRayl": 44.7, "Debye_temperature_from_the_elastic_constants_in_K": 439, "least_lattice_thermal_conductivity_at_300_K_by_Cahill's_model_in_W/(m_K)": 0.98, "lattice_thermal_conductivity_at_300_K_by_Slack's_formula_in_W/(m_K)": null}, "structure": {"cell": {"a": 5.683}, "sites": [["Co", "4a", 0, 0, 0], ["Se", "8c", 0.3706, 0.3706, 0.3706]], "relaxed_in": "LDA", "starting_structure": "a measured one from the Crystallography Open Database"}, "notes_on_the_results": {"notes": ["Sound, from the elastic constants by the DFT code's LDA: in a polycrystal 5.70 km/s lengthwise and 3.31 in shear, from a bulk modulus of 140 GPa, a shear modulus of 86.0 GPa and a density of 7.85 g/cm³. Its acoustic impedance is 44.7 MRayl.", "The three waves' speeds in km/s are 6.07, 3.03 and 3.03 along a. Over all directions they range from 3.03 to 6.07.", "Debye temperature: 439 K, from a mean speed of 3.66 km/s, which is over the single crystal's directions and weights the slowest waves most.", "Cahill's model gives 0.98 W/(m K) at 300 K for the conductivity that its lattice would have as a glass, which is roughly the least that it could have.", "In LDA it is a metal, whose electrons carry and scatter heat, so Slack's estimate is left out."]}, "run_times": {"this_calculation": ["LDA relaxation in a fixed cell for the elastic constants, 2 runs (12 atoms, 12×12×12 k-mesh): 89 s (4 steps) and 5.4 min (5 steps) on 16 vCPUs."]}}